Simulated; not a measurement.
{"formula": "Mg3In2Cl8", "space_group": "C2/m", "property": "refractive index and optical absorption", "method": {"name": "r²SCAN+rVV10 by independent particles, moved to HSE06's gap, without excitons, local fields, phonons or spin–orbit coupling", "program": "dft", "known_error": "In our tests on 54 crystals with direct gaps over 1.2 eV, it missed the refractive index measured below the gap by 3% on average, while Abbe numbers were about a quarter too high, and absorption near the edge was often only half the measured."}, "notes": ["Local fields would lower the index and the absorption most for light polarised perpendicular to its layers. In our tests on four layered semiconductors, that index less the one within the layers was 0.2 to 0.6 too high, so a large birefringence may be half the real one, and a small one many times too small or of the wrong sign.", "The onsets rest on HSE06's gap, which is too narrow in such halides, and leave out excitons, which lower a real edge and so take back part of that error. In our tests on five, that gap lay from 1.5 eV under the measured edge of absorption to 0.3 above it.", "Coordinates of k are in the reciprocal axes of the conventional cell.", "The remaining notes are on the crystal's structure and ground state.", "The gap of a halide in r²SCAN+rVV10 is typically 25 to 35% too narrow, by our tests."], "structure": {"cell": {"a": 15.491, "b": 7.372, "c": 6.389, "beta": 106.87}, "sites": [["Mg", "2a", 0, 0, 0], ["Mg", "4h", 0, 0.2567, 0.5], ["In", "4i", 0.2787, 0, 0.8439], ["Cl", "4i", 0.0927, 0, 0.3962], ["Cl", "4i", 0.399, 0, 0.5586], ["Cl", "8j", 0.0915, 0.2362, 0.8895]], "relaxed_in": "r²SCAN+rVV10", "starting_structure": "a calculated one from the Alexandria database"}, "values": {"refractive_index_at_long_wavelengths": 1.82, "electronic_permittivity": 3.3, "refractive_index_at_589_nm": 1.87, "refractive_index_at_589_nm_by_polarisation": {"along c": 1.85, "along b": 1.86, "perpendicular to the bc plane": 1.89}, "birefringence_at_long_wavelengths": 0.035, "birefringence_at_589_nm": 0.035, "abbe_number": 23, "onset_of_direct_absorption_at_1_per_μm_eV": 4.56, "onset_above_band_gap_eV": 0.21, "onset_of_direct_absorption_at_10_per_μm_eV": 4.59, "direct_absorption_at_589_nm_per_μm": 0, "efficiency_of_an_ideal_solar_cell_0.5_μm_thick_by_direct_absorption_percent": 0.0}, "ground_state": {"method": "r²SCAN+rVV10", "program": "dft", "energy_above_hull_meV_per_atom": 38, "magnetic_order": "none"}, "notes_on_the_results": {"notes": ["Every transition is moved up by 0.64 eV, which makes the least direct gap 4.56 eV, as in HSE06. The band gap in HSE06 is 4.35 eV, and without phonons nothing is absorbed between the two.", "The transition across r²SCAN+rVV10's least direct gap, at a point near k = (0.78, 0.43, −0.37), is weak: its Kane energy 2|p|²/m is 0.47 eV, as a mean over polarisations. The first transition at that point whose mean Kane energy is 1 eV or more lies 1.48 eV higher. But absorption is strong just above that gap, so the transition across the least direct gap doesn't describe the edge.", "The polarisations' onsets lie close together: their spread, from where one reaches 1 per μm to where all do, is 0.05 eV.", "Up to 12 eV, the mean ε₂, smoothed by 0.1 eV, has peaks of 3.2 at 4.9 eV, 4.2 at 6.4 eV and 2.6 at 7.7 eV."]}, "run_times": {"this_property": ["HSE06 single point with band energies (13 atoms, 16 k-points, bands at 7 k-points): 22 s on 16 vCPUs (Intel Xeon).", "r²SCAN+rVV10 single point with independent-particle optics (13 atoms, 48 k-points, 119 bands, k·p interpolation between the k-points): 1.9 min on 4 vCPUs (Intel Xeon).", "r²SCAN+rVV10 single point with independent-particle optics (13 atoms, 48 k-points, 1 k-point for the optics, 32 empty bands): 41 s on 4 vCPUs (Intel Xeon).", "Together these used 16 vCPU-minutes."]}}